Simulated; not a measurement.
{"material": "amorphous SiO₂/largely crystalline HfO₂ with an oxide layer of 75% Tl and 25% La", "family": "dipole layers between amorphous silica and largely crystalline hafnia", "design": {"dopant": "Tl", "codopant": "La", "share": 25}, "added_cations_1e14_per_cm2": {"La": 1.81, "Tl": 5.44}, "method": "Learned potentials made this structure. NEP89 quenched the two films, and PET-MAD relaxed them, and then, with every mass set to 25 u, melted the middle of the stack at 5000 K, held it at 3200 K for 4.5 ps, cooled it to 1400 K in 9 ps and then to 100 K, and relaxed it. r²SCAN at 500 eV (PAW, Γ point, dipole correction) then relaxed it for up to 12 steps, towards 0.12 eV/Å. Atoms tagged 0 stayed where the potentials put them, and those tagged 2 moved as one body. The undoped stacks' and crystalline oxides' values were calculated beforehand in the DFT code, with the same PAW files. A threshold shift is the vacuum step of a blank, which is the same stack with a layer of HfO₂, less this stack's.", "check_against_measurements": "This method missed its check: for six elements, differences between mean shifts were 0.32 V off, where 0.25 was allowed and predicting no change gives 0.44. That supports a large change's direction, and not its size. The other quantities are unchecked. No measured shift was compared for Tl.", "limits": "There is no silicon channel, gate metal or fixed charge, and the layer was put at the interface by hand. The potentials have no explicit long-range electrostatics. PET-MAD's energies favour large dipoles more than r²SCAN's do, so it probably exaggerates differences between layers. The slab's free faces can set its gap. The melt's height is fixed by an assumed volume for each oxide, which the added thickness mostly repeats.", "note": "This is one small glass. Its step scatters from glass to glass by 0.6 to 1.2 V, depending on the layer, so only the mean of many is a prediction. A state's shares are as the DFT code divides it among the atoms, and another division would give other shares.", "zero_of_the_shifts": "The blank only adds HfO₂ to HfO₂, which should shift nothing, yet its vacuum step lies 0.26 ± 0.05 V from that of the stack with no layer, for an unknown cause. So the zero of these shifts is unsure by about that much, and those from the blank were mostly more negative than the measured ones.", "threshold_shift_of_all_cells_V": {"mean": -1.09, "standard_error": 0.087, "cells": 125, "mean_from_the_stack_with_no_layer": -0.82}, "r2SCAN": {"vacuum_step_hafnia_less_silica_eV": -1.263, "slab_gap_eV": 3.596, "highest_filled_state_shares": {"O": 0.57, "Si": 0.02, "Hf": 0.01, "Tl": 0.39, "La": 0.0}, "lowest_empty_state_shares": {"O": 0.37, "Si": 0.01, "Hf": 0.11, "Tl": 0.49, "La": 0.02}, "threshold_shift_V": -0.16, "largest_force_left_eV_per_angstrom": 0.092, "dopants": {"La": {"effective_coordination_number": 5.44, "oxygen_bond_angstrom": 2.427, "share_of_its_oxygens_on_Si": 0.8, "share_of_its_oxygens_on_Hf": 0.3}, "Tl": {"effective_coordination_number": 4.81, "oxygen_bond_angstrom": 2.733, "share_of_its_oxygens_on_Si": 0.48, "share_of_its_oxygens_on_Hf": 0.65}}, "Si_O_Si_bridges": 43, "oxygens_on_one_Si": 11, "O_O_bonds": 0}, "structure_from_the_learned_potentials": {"cell_angstrom": [10.5, 10.5, 29.0], "elements": "O O Si O O O O O O Si Si O Si Si Si O O O Si O O O Si O O O Si Si O O Si O O O Si O Si O O Si O O O O O Si O Si O Si Si O O Si Si Si O O O O O Si O O O O Si Si O O O O Hf Hf O Hf O O Hf O Hf O O Hf Hf O Hf O Hf O O O O O O Hf O O O O O Hf O Hf O O Hf Hf O O Hf O O O O O O O O O Hf O O O O Hf O O Hf Hf Hf O O Hf O Hf Hf O O O O O Hf O Tl O O O O Tl Tl Tl O La Tl Tl O La", "tags": "10000100011111010100010000011110100100011101110110011100100100010010101011121212111122212122221111112211112121212221212212112212111122222222112211111111111111", "positions_angstrom": [[5.106, 4.264, 10.075], [2.27, 1.735, 8.349], [4.449, 5.534, 6.152], [8.019, 7.15, 5.159], [8.524, 3.012, 6.383], [10.188, 5.287, 10.38], [5.318, 6.712, 5.411], [0.569, 9.319, 8.599], [6.514, 10.289, 7.649], [3.016, 0.838, 9.498], [2.83, 7.201, 11.932], [5.802, 8.755, 9.688], [1.315, 2.627, 11.203], [4.747, 0.979, 14.72], [6.81, 8.898, 8.467], [8.357, 3.314, 13.351], [5.598, 1.404, 5.786], [8.336, 9.047, 9.094], [6.651, 0.181, 6.051], [6.735, 7.722, 7.357], [9.37, 0.597, 7.803], [4.444, 1.064, 13.029], [8.494, 4.187, 7.496], [1.124, 5.967, 8.274], [9.398, 8.479, 6.85], [2.342, 7.92, 7.128], [1.857, 1.486, 6.761], [9.464, 3.844, 10.133], [4.365, 1.268, 10.33], [10.356, 3.266, 19.582], [7.305, 3.527, 12.18], [7.057, 4.287, 8.196], [5.544, 6.468, 10.928], [2.818, 5.676, 6.057], [5.484, 4.293, 8.541], [1.387, 2.405, 12.807], [4.62, 2.615, 6.284], [8.17, 0.663, 5.614], [8.886, 5.684, 7.08], [5.454, 8.061, 11.118], [3.671, 5.864, 12.395], [1.457, 4.486, 15.328], [1.88, 10.378, 6.529], [3.847, 8.393, 11.431], [10.225, 2.611, 10.849], [1.223, 5.461, 9.858], [4.791, 5.529, 7.747], [4.901, 5.013, 11.552], [6.372, 8.597, 12.311], [1.972, 9.331, 7.763], [1.638, 6.504, 6.808], [8.003, 3.942, 10.766], [4.122, 3.465, 12.068], [1.353, 4.116, 16.888], [9.27, 1.555, 6.479], [6.573, 7.714, 5.737], [1.931, 6.664, 10.667], [0.367, 1.914, 6.202], [4.869, 4.063, 5.552], [6.44, 2.163, 11.809], [4.868, 2.918, 7.885], [9.285, 6.987, 6.197], [3.149, 9.836, 8.755], [6.224, 4.694, 12.556], [9.59, 3.572, 8.524], [6.321, 9.27, 5.264], [4.813, 2.047, 11.734], [9.541, 9.507, 8.106], [1.961, 7.933, 13.088], [3.066, 2.214, 5.964], [1.855, 3.969, 10.34], [0.346, 6.641, 5.806], [4.78, 4.54, 19.657], [8.654, 4.645, 19.697], [9.845, 8.624, 19.61], [3.103, 0.672, 22.304], [2.998, 0.34, 20.02], [8.353, 9.764, 21.825], [0.081, 7.079, 18.52], [6.602, 7.359, 23.838], [9.974, 9.821, 16.31], [0.14, 3.006, 16.887], [8.662, 6.094, 18.261], [4.768, 1.244, 19.367], [10.103, 5.92, 22.315], [3.099, 4.546, 23.789], [8.356, 3.255, 23.411], [8.402, 1.976, 16.232], [4.854, 8.507, 23.409], [8.434, 0.045, 17.865], [1.354, 7.036, 22.023], [4.852, 1.791, 22.018], [4.854, 7.038, 22.02], [3.101, 9.796, 23.772], [3.068, 5.625, 20.19], [8.162, 9.714, 19.702], [1.759, 8.236, 18.904], [0.992, 5.358, 17.915], [5.885, 10.371, 15.003], [5.984, 7.774, 16.339], [10.102, 7.358, 23.838], [3.103, 5.919, 22.315], [10.283, 5.807, 20.228], [9.61, 1.886, 18.231], [7.061, 8.422, 18.619], [9.895, 0.628, 20.113], [6.602, 5.922, 22.312], [1.139, 9.967, 19.604], [10.107, 2.106, 23.832], [0.579, 0.315, 17.812], [8.353, 8.51, 23.41], [6.536, 0.57, 20.184], [8.358, 4.514, 21.832], [1.357, 1.79, 22.013], [1.349, 9.762, 21.825], [0.277, 0.214, 14.714], [6.605, 9.802, 23.781], [8.001, 3.094, 18.571], [4.858, 9.763, 21.826], [10.108, 4.548, 23.789], [6.686, 9.599, 16.715], [3.103, 2.102, 23.838], [4.871, 5.872, 18.191], [5.295, 2.367, 15.387], [4.849, 4.512, 21.832], [4.852, 3.255, 23.413], [6.685, 5.393, 20.069], [6.604, 4.549, 23.783], [1.745, 4.114, 19.704], [6.735, 2.948, 16.798], [6.662, 6.474, 17.699], [3.41, 2.998, 20.089], [8.352, 7.039, 22.021], [10.105, 0.671, 22.305], [6.603, 2.108, 23.834], [1.353, 8.506, 23.41], [6.603, 0.673, 22.306], [3.106, 7.356, 23.841], [10.102, 9.8, 23.78], [8.354, 1.79, 22.018], [2.531, 3.523, 17.811], [0.109, 7.998, 16.668], [1.356, 3.254, 23.411], [1.353, 4.51, 21.83], [3.242, 8.576, 16.408], [3.273, 0.409, 15.108], [1.932, 1.118, 10.742], [8.276, 9.238, 15.547], [5.438, 2.953, 18.479], [7.758, 10.396, 12.984], [0.223, 6.566, 14.358], [7.158, 6.914, 13.918], [5.242, 0.222, 17.761], [2.105, 10.485, 13.203], [4.046, 4.728, 14.904], [4.291, 8.23, 19.626], [6.876, 4.84, 16.484], [10.129, 2.608, 14.556]]}, "structure_after_r2SCAN": {"cell_angstrom": [10.5, 10.5, 29.0], "elements": "O O Si O O O O O O Si Si O Si Si Si O O O Si O O O Si O O O Si Si O O Si O O O Si O Si O O Si O O O O O Si O Si O Si Si O O Si Si Si O O O O O Si O O O O Si Si O O O O Hf Hf O Hf O O Hf O Hf O O Hf Hf O Hf O Hf O O O O O O Hf O O O O O Hf O Hf O O Hf Hf O O Hf O O O O O O O O O Hf O O O O Hf O O Hf Hf Hf O O Hf O Hf Hf O O O O O Hf O Tl O O O O Tl Tl Tl O La Tl Tl O La", "tags": "10000100011111010100010000011110100100011101110110011100100100010010101011121212111122212122221111112211112121212221212212112212111122222222112211111111111111", "positions_angstrom": [[5.081, 4.191, 10.058], [2.27, 1.735, 8.349], [4.449, 5.534, 6.152], [8.019, 7.15, 5.159], [8.524, 3.012, 6.383], [10.227, 5.265, 10.396], [5.318, 6.712, 5.411], [0.569, 9.319, 8.599], [6.514, 10.289, 7.649], [3.042, 0.83, 9.457], [2.865, 7.108, 11.901], [5.778, 8.716, 9.659], [1.356, 2.58, 11.144], [4.784, 0.682, 14.504], [6.81, 8.898, 8.467], [8.341, 3.272, 13.297], [5.598, 1.404, 5.786], [8.335, 9.045, 9.094], [6.651, 0.181, 6.051], [6.735, 7.722, 7.357], [9.37, 0.597, 7.803], [4.471, 0.889, 12.847], [8.494, 4.187, 7.496], [1.124, 5.967, 8.274], [9.398, 8.479, 6.85], [2.342, 7.92, 7.128], [1.857, 1.486, 6.761], [9.484, 3.833, 10.132], [4.398, 1.261, 10.236], [10.395, 2.914, 19.217], [7.298, 3.477, 12.127], [7.057, 4.287, 8.196], [5.493, 6.389, 10.851], [2.818, 5.676, 6.057], [5.484, 4.293, 8.541], [1.474, 2.32, 12.723], [4.62, 2.615, 6.284], [8.17, 0.663, 5.614], [8.886, 5.684, 7.08], [5.47, 7.976, 11.077], [3.67, 5.77, 12.373], [1.461, 4.218, 15.006], [1.88, 10.378, 6.529], [3.878, 8.332, 11.466], [10.251, 2.594, 10.842], [1.25, 5.425, 9.834], [4.791, 5.529, 7.747], [4.886, 4.935, 11.528], [6.459, 8.458, 12.228], [1.972, 9.331, 7.763], [1.638, 6.504, 6.808], [8.018, 3.93, 10.738], [4.133, 3.372, 12.05], [1.436, 3.79, 16.546], [9.27, 1.555, 6.479], [6.573, 7.714, 5.737], [1.993, 6.625, 10.608], [0.367, 1.914, 6.202], [4.869, 4.063, 5.552], [6.46, 2.115, 11.732], [4.868, 2.918, 7.885], [9.285, 6.987, 6.197], [3.149, 9.836, 8.755], [6.214, 4.633, 12.507], [9.59, 3.572, 8.524], [6.321, 9.27, 5.264], [4.839, 1.978, 11.661], [9.541, 9.507, 8.106], [1.96, 7.798, 13.045], [3.066, 2.214, 5.964], [1.883, 3.928, 10.286], [0.346, 6.641, 5.806], [4.801, 4.184, 19.247], [8.695, 4.292, 19.307], [9.89, 8.254, 19.228], [3.14, 0.299, 21.899], [3.033, -0.04, 19.615], [8.39, 9.391, 21.42], [0.108, 6.725, 18.115], [6.639, 6.986, 23.434], [10.015, 9.476, 15.939], [0.258, 2.645, 16.574], [8.712, 5.726, 17.858], [4.808, 0.876, 18.995], [10.14, 5.547, 21.91], [3.136, 4.173, 23.384], [8.393, 2.882, 23.007], [8.48, 1.642, 15.938], [4.891, 8.134, 23.004], [8.488, -0.345, 17.475], [1.391, 6.663, 21.618], [4.889, 1.418, 21.614], [4.89, 6.665, 21.616], [3.138, 9.423, 23.367], [3.102, 5.269, 19.792], [8.206, 9.35, 19.317], [1.798, 7.873, 18.48], [1.038, 4.997, 17.59], [5.988, 10.126, 14.687], [6.063, 7.429, 15.955], [10.138, 6.985, 23.433], [3.14, 5.546, 21.91], [10.316, 5.457, 19.836], [9.667, 1.531, 17.874], [7.098, 8.051, 18.268], [9.933, 0.264, 19.722], [6.639, 5.549, 21.907], [1.182, 9.59, 19.201], [10.144, 1.732, 23.427], [0.618, -0.043, 17.435], [8.39, 8.137, 23.005], [6.597, 0.207, 19.791], [8.395, 4.141, 21.427], [1.394, 1.417, 21.608], [1.386, 9.388, 21.42], [0.296, -0.062, 14.396], [6.642, 9.429, 23.376], [8.042, 2.716, 18.248], [4.895, 9.39, 21.421], [10.145, 4.175, 23.385], [6.745, 9.262, 16.36], [3.14, 1.729, 23.434], [4.891, 5.525, 17.783], [5.301, 2.071, 15.17], [4.886, 4.139, 21.428], [4.889, 2.882, 23.009], [6.717, 5.047, 19.648], [6.64, 4.176, 23.378], [1.78, 3.756, 19.336], [6.808, 2.612, 16.489], [6.701, 6.128, 17.348], [3.431, 2.628, 19.716], [8.389, 6.666, 21.616], [10.142, 0.298, 21.9], [6.64, 1.735, 23.43], [1.39, 8.132, 23.005], [6.64, 0.3, 21.902], [3.142, 6.983, 23.436], [10.139, 9.427, 23.375], [8.391, 1.417, 21.614], [2.662, 3.235, 17.424], [0.121, 7.628, 16.258], [1.393, 2.881, 23.006], [1.39, 4.137, 21.425], [3.287, 8.022, 15.91], [3.355, 0.025, 14.889], [1.939, 1.064, 10.669], [8.319, 8.934, 15.14], [5.5, 2.589, 18.145], [7.854, 10.25, 12.77], [0.202, 6.184, 13.994], [7.376, 6.734, 13.7], [5.313, -0.126, 17.399], [2.143, 10.26, 12.979], [4.122, 4.443, 14.794], [4.29, 7.851, 19.189], [6.939, 4.489, 16.16], [10.156, 2.385, 14.272]]}, "run_times": ["melt and quench of 2 cells with the learned potential PET-MAD, 64 runs (158 atoms): 2,806 to 4,915 s each on 4 vCPUs (AMD EPYC, Intel Xeon).", "r²SCAN relaxation, 125 runs (158 atoms): 82 to 870 s each on 16 vCPUs (AMD EPYC, Intel Xeon).", "HSE06 single point, 4 runs (158 atoms): 416 to 994 s each on 16 vCPUs (AMD EPYC, Intel Xeon)."]}